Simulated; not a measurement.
{"material": "amorphous SiO₂/largely crystalline HfO₂ with an oxide layer of Sc", "family": "dipole layers between amorphous silica and largely crystalline hafnia", "design": {"dopant": "Sc", "codopant": null, "share": 50}, "added_cations_1e14_per_cm2": {"Sc": 7.26}, "method": "Learned potentials made this structure. NEP89 quenched the two films, and PET-MAD relaxed them, and then, with every mass set to 25 u, melted the middle of the stack at 5000 K, held it at 3200 K for 4.5 ps, cooled it to 1400 K in 9 ps and then to 100 K, and relaxed it. r²SCAN at 500 eV (PAW, Γ point, dipole correction) then relaxed it for up to 12 steps, towards 0.12 eV/Å. Atoms tagged 0 stayed where the potentials put them, and those tagged 2 moved as one body. The undoped stacks' and crystalline oxides' values were calculated beforehand in the DFT code, with the same PAW files. A threshold shift is the vacuum step of a blank, which is the same stack with a layer of HfO₂, less this stack's.", "check_against_measurements": "This method missed its check: for six elements, differences between mean shifts were 0.32 V off, where 0.25 was allowed and predicting no change gives 0.44. That supports a large change's direction, and not its size. The other quantities are unchecked. Measured with Sc alone, in other stacks: −0.05 V for a whole film of its oxide, with fixed charge taken out (Adachi et al., ECS Transactions 11(4), 157, 2007).", "limits": "There is no silicon channel, gate metal or fixed charge, and the layer was put at the interface by hand. The potentials have no explicit long-range electrostatics. PET-MAD's energies favour large dipoles more than r²SCAN's do, so it probably exaggerates differences between layers. The slab's free faces can set its gap. The melt's height is fixed by an assumed volume for each oxide, which the added thickness mostly repeats.", "note": "This is one small glass. Its step scatters from glass to glass by 0.6 to 1.2 V, depending on the layer, so only the mean of many is a prediction. A state's shares are as the DFT code divides it among the atoms, and another division would give other shares.", "zero_of_the_shifts": "The blank only adds HfO₂ to HfO₂, which should shift nothing, yet its vacuum step lies 0.26 ± 0.05 V from that of the stack with no layer, for an unknown cause. So the zero of these shifts is unsure by about that much, and those from the blank were mostly more negative than the measured ones. This layer's mean shift is negative from the blank and positive from the stack with no layer, so the calculation doesn't show which way it moves a threshold.", "threshold_shift_of_all_cells_V": {"mean": -0.062, "standard_error": 0.065, "cells": 127, "mean_from_the_stack_with_no_layer": 0.209}, "r2SCAN": {"vacuum_step_hafnia_less_silica_eV": -1.097, "slab_gap_eV": 4.24, "highest_filled_state_shares": {"O": 0.94, "Si": 0.0, "Hf": 0.02, "Sc": 0.03}, "lowest_empty_state_shares": {"O": 0.22, "Si": 0.03, "Hf": 0.0, "Sc": 0.75}, "threshold_shift_V": -0.132, "largest_force_left_eV_per_angstrom": 0.089, "dopants": {"Sc": {"effective_coordination_number": 4.79, "oxygen_bond_angstrom": 2.068, "share_of_its_oxygens_on_Si": 0.41, "share_of_its_oxygens_on_Hf": 0.59}}, "Si_O_Si_bridges": 43, "oxygens_on_one_Si": 10, "O_O_bonds": 0}, "structure_from_the_learned_potentials": {"cell_angstrom": [10.5, 10.5, 29.0], "elements": "O Si O O Si Si O O O O O Si O Si O Si O O Si O O O O Si Si O Si O Si O Si O O O Si Si O O Si O O O Si O Si O Si Si Si O O O Si Si O O O Si O O O O O O O Si O O O O O O O O O Hf Hf O O O O O O O O Hf O O O O O O O Hf O O O O O O Hf Hf O O O O Hf O Hf Hf O O O Hf Hf O O O O Hf O O O Hf O Hf O O O Hf Hf Hf O Hf O Hf O Hf Hf Hf Hf O O Hf O Sc O O O O O O Sc O O Sc O Sc O Sc Sc Sc Sc O", "tags": "10000011001001100010110110111100101010111001000100110000111000100000101021221112222212211222121221111221111112211112122111212222222222111122111111111111111111111111", "positions_angstrom": [[8.557, 9.258, 9.742], [5.124, 1.172, 6.376], [5.323, 3.706, 8.714], [8.865, 1.651, 6.079], [7.66, 2.62, 6.598], [10.136, 1.412, 7.049], [10.268, 0.216, 12.51], [3.872, 0.465, 10.632], [8.237, 4.099, 6.346], [4.528, 6.225, 8.72], [10.445, 8.034, 12.723], [8.641, 9.618, 8.206], [7.549, 8.554, 5.354], [8.11, 9.428, 15.853], [4.002, 5.433, 12.168], [0.167, 6.698, 8.74], [8.772, 8.165, 7.504], [3.753, 8.69, 9.181], [2.95, 10.048, 9.614], [9.89, 0.076, 7.928], [10.029, 3.751, 10.56], [8.075, 1.892, 12.716], [0.75, 8.021, 7.944], [9.684, 7.065, 11.712], [3.757, 1.148, 12.158], [2.434, 0.303, 8.24], [7.384, 8.783, 10.722], [8.134, 7.749, 11.77], [3.214, 4.203, 11.53], [3.157, 4.209, 9.934], [5.025, 7.752, 8.765], [9.002, 6.321, 5.536], [6.311, 1.831, 10.461], [10.246, 2.674, 8.078], [1.061, 0.386, 11.514], [6.013, 2.256, 8.911], [3.778, 2.78, 12.044], [3.163, 4.462, 7.317], [10.083, 2.358, 9.741], [1.334, 8.34, 16.024], [7.276, 10.134, 11.663], [3.552, 1.296, 5.996], [1.809, 5.321, 7.015], [4.75, 0.658, 13.318], [9.44, 5.14, 6.564], [1.423, 5.681, 8.568], [2.34, 0.419, 6.63], [0.042, 4.274, 12.011], [8.935, 7.883, 5.896], [7.305, 10.165, 7.482], [1.638, 9.681, 10.557], [8.812, 1.442, 10.191], [4.047, 4.688, 8.709], [1.264, 8.144, 6.395], [5.156, 1.198, 8.014], [0.493, 4.634, 6.294], [6.166, 8.099, 9.928], [7.622, 1.292, 11.319], [0.848, 1.584, 10.413], [9.471, 5.82, 8.041], [0.996, 1.225, 6.224], [10.416, 8.448, 5.491], [9.592, 5.565, 12.237], [2.024, 6.709, 6.148], [6.22, 2.295, 5.886], [6.49, 9.203, 6.433], [7.465, 2.416, 8.202], [5.609, 8.139, 7.289], [10.282, 7.087, 10.229], [2.268, 9.375, 6.108], [1.655, 4.515, 11.977], [5.518, 10.246, 5.699], [4.333, 5.046, 23.596], [3.016, 10.145, 17.602], [6.818, 10.294, 21.828], [8.292, 3.295, 23.215], [9.452, 7.023, 19.534], [5.41, 8.507, 20.018], [8.265, 1.31, 19.141], [1.568, 3.291, 21.829], [4.335, 8.543, 23.592], [6.815, 3.296, 21.832], [9.54, 3.303, 21.628], [4.336, 1.544, 23.593], [0.245, 6.943, 17.999], [5.703, 5.046, 22.122], [4.293, 10.297, 21.635], [5.238, 3.325, 18.124], [2.206, 0.805, 12.579], [1.568, 6.791, 21.831], [1.893, 1.539, 23.643], [9.588, 1.547, 23.581], [3.309, 4.829, 15.125], [0.454, 5.042, 22.114], [10.417, 3.41, 13.371], [7.147, 8.546, 23.643], [1.892, 5.039, 23.644], [0.087, 1.436, 20.12], [2.929, 8.524, 19.552], [5.394, 1.617, 19.978], [1.849, 1.528, 17.237], [0.457, 8.541, 22.112], [4.289, 6.797, 21.637], [5.487, 5.188, 19.923], [0.486, 10.467, 17.93], [6.508, 9.409, 15.614], [6.535, 1.712, 18.203], [2.806, 5.03, 19.753], [4.218, 6.407, 16.218], [0.458, 1.541, 22.111], [7.148, 1.544, 23.642], [0.393, 5.011, 16.385], [8.779, 0.092, 14.882], [9.555, 10.266, 19.406], [1.295, 5.004, 18.189], [1.893, 8.543, 23.643], [2.883, 1.541, 19.278], [6.817, 6.794, 21.833], [1.57, 10.292, 21.826], [6.53, 5.127, 18.165], [8.247, 8.682, 19.827], [5.325, 7.031, 17.91], [9.586, 5.047, 23.588], [9.514, 3.036, 19.494], [9.588, 8.543, 23.583], [8.294, 6.793, 23.216], [4.288, 3.3, 21.637], [9.54, 6.796, 21.627], [7.146, 5.044, 23.646], [3.038, 3.29, 23.221], [8.294, 10.293, 23.213], [5.705, 1.544, 22.121], [9.544, 10.295, 21.627], [3.04, 10.291, 23.219], [0.293, 8.601, 19.916], [3.834, 3.255, 19.565], [2.786, 3.554, 17.505], [4.007, 6.827, 19.538], [3.04, 6.791, 23.221], [5.706, 8.545, 22.12], [4.094, 10.283, 19.401], [6.078, 1.83, 16.196], [10.372, 5.046, 19.834], [1.558, 8.72, 17.935], [0.483, 3.062, 18.211], [2.924, 6.31, 13.551], [1.095, 5.98, 14.179], [8.846, 8.136, 15.098], [5.719, 5.041, 16.3], [0.704, 2.077, 15.561], [8.402, 9.526, 17.443], [2.817, 6.546, 17.694], [9.018, 9.243, 13.274], [7.889, 6.575, 18.355], [4.009, 7.492, 14.667], [6.781, 8.535, 18.469], [3.442, 1.571, 15.881], [4.449, 3.269, 16.184], [7.842, 3.646, 18.432], [1.259, 4.043, 14.963], [5.063, 0.338, 15.273], [9.73, 1.64, 14.004], [0.096, 6.972, 15.603], [5.72, 10.339, 18.164]]}, "structure_after_r2SCAN": {"cell_angstrom": [10.5, 10.5, 29.0], "elements": "O Si O O Si Si O O O O O Si O Si O Si O O Si O O O O Si Si O Si O Si O Si O O O Si Si O O Si O O O Si O Si O Si Si Si O O O Si Si O O O Si O O O O O O O Si O O O O O O O O O Hf Hf O O O O O O O O Hf O O O O O O O Hf O O O O O O Hf Hf O O O O Hf O Hf Hf O O O Hf Hf O O O O Hf O O O Hf O Hf O O O Hf Hf Hf O Hf O Hf O Hf Hf Hf Hf O O Hf O Sc O O O O O O Sc O O Sc O Sc O Sc Sc Sc Sc O", "tags": "10000011001001100010110110111100101010111001000100110000111000100000101021221112222212211222121221111221111112211112122111212222222222111122111111111111111111111111", "positions_angstrom": [[8.534, 9.268, 9.741], [5.124, 1.172, 6.376], [5.323, 3.706, 8.714], [8.865, 1.651, 6.079], [7.66, 2.62, 6.598], [10.136, 1.412, 7.049], [10.1, 0.191, 12.417], [3.768, 0.488, 10.64], [8.237, 4.099, 6.346], [4.528, 6.225, 8.72], [10.34, 7.975, 12.71], [8.641, 9.618, 8.206], [7.549, 8.554, 5.354], [7.7, 9.41, 15.661], [3.816, 5.5, 12.134], [0.167, 6.698, 8.74], [8.772, 8.165, 7.504], [3.753, 8.69, 9.181], [2.905, 10.033, 9.615], [9.89, 0.076, 7.928], [9.927, 3.772, 10.437], [7.886, 1.999, 12.658], [0.75, 8.021, 7.944], [9.579, 7.034, 11.67], [3.578, 1.161, 12.16], [2.434, 0.303, 8.24], [7.338, 8.808, 10.695], [8.057, 7.746, 11.713], [3.081, 4.241, 11.503], [3.151, 4.171, 9.91], [5.025, 7.752, 8.765], [9.002, 6.321, 5.536], [6.232, 1.815, 10.447], [10.246, 2.674, 8.078], [0.935, 0.35, 11.48], [6.013, 2.256, 8.911], [3.524, 2.8, 12.087], [3.163, 4.462, 7.317], [10.018, 2.343, 9.714], [0.752, 8.411, 15.761], [7.22, 10.145, 11.642], [3.552, 1.296, 5.996], [1.809, 5.321, 7.015], [4.568, 0.663, 13.307], [9.44, 5.14, 6.564], [1.423, 5.681, 8.568], [2.34, 0.419, 6.63], [-0.092, 4.29, 11.889], [8.935, 7.883, 5.896], [7.305, 10.165, 7.482], [1.562, 9.656, 10.521], [8.745, 1.433, 10.181], [4.047, 4.688, 8.709], [1.264, 8.144, 6.395], [5.156, 1.198, 8.014], [0.493, 4.634, 6.294], [6.142, 8.101, 9.915], [7.541, 1.303, 11.29], [0.772, 1.574, 10.401], [9.471, 5.82, 8.041], [0.996, 1.225, 6.224], [10.416, 8.448, 5.491], [9.379, 5.523, 12.115], [2.024, 6.709, 6.148], [6.22, 2.295, 5.886], [6.49, 9.203, 6.433], [7.465, 2.416, 8.202], [5.609, 8.139, 7.289], [10.27, 7.089, 10.225], [2.268, 9.375, 6.108], [1.497, 4.678, 11.808], [5.518, 10.246, 5.699], [3.664, 5.108, 23.32], [2.473, 10.16, 17.344], [6.148, 10.356, 21.552], [7.623, 3.357, 22.939], [8.837, 7.09, 19.256], [4.794, 8.587, 19.722], [7.698, 1.364, 18.835], [0.898, 3.354, 21.553], [3.666, 8.606, 23.316], [6.145, 3.358, 21.556], [8.871, 3.365, 21.352], [3.666, 1.606, 23.317], [-0.336, 6.984, 17.727], [5.033, 5.108, 21.847], [3.624, 10.359, 21.36], [4.653, 3.401, 17.855], [2.052, 0.741, 12.572], [0.898, 6.853, 21.556], [1.224, 1.602, 23.367], [8.918, 1.609, 23.305], [2.89, 4.846, 14.862], [-0.215, 5.104, 21.838], [10.343, 3.318, 13.157], [6.478, 8.608, 23.368], [1.223, 5.101, 23.368], [-0.529, 1.486, 19.85], [2.31, 8.568, 19.295], [4.787, 1.675, 19.714], [1.354, 1.554, 17.054], [-0.212, 8.603, 21.836], [3.62, 6.859, 21.361], [4.845, 5.232, 19.652], [-0.038, 10.541, 17.699], [6.092, 9.367, 15.548], [5.963, 1.809, 17.988], [2.18, 5.092, 19.5], [3.664, 6.442, 15.951], [-0.212, 1.603, 21.835], [6.479, 1.606, 23.366], [-0.171, 5.008, 16.152], [8.421, 0.061, 14.713], [8.962, 10.312, 19.126], [0.69, 5.058, 17.958], [1.224, 8.605, 23.367], [2.313, 1.603, 19.018], [6.147, 6.856, 21.557], [0.901, 10.354, 21.55], [5.943, 5.196, 17.907], [7.613, 8.735, 19.574], [4.734, 7.087, 17.65], [8.917, 5.109, 23.312], [8.922, 3.091, 19.23], [8.918, 8.605, 23.308], [7.624, 6.855, 22.94], [3.618, 3.362, 21.362], [8.871, 6.858, 21.351], [6.476, 5.106, 23.37], [2.369, 3.353, 22.946], [7.625, 10.355, 22.937], [5.036, 1.606, 21.845], [8.874, 10.357, 21.351], [2.371, 10.353, 22.943], [-0.327, 8.654, 19.636], [3.237, 3.346, 19.281], [2.209, 3.635, 17.205], [3.391, 6.886, 19.255], [2.37, 6.853, 22.946], [5.036, 8.607, 21.845], [3.518, 10.319, 19.135], [5.627, 1.902, 15.983], [9.736, 5.117, 19.576], [0.963, 8.771, 17.668], [-0.073, 3.125, 18.0], [2.431, 6.42, 13.236], [0.709, 5.918, 14.028], [8.396, 8.104, 14.895], [5.221, 5.111, 16.045], [0.239, 2.102, 15.421], [8.006, 9.503, 17.248], [2.237, 6.582, 17.41], [8.879, 9.221, 13.191], [7.291, 6.642, 18.077], [3.444, 7.575, 14.446], [6.2, 8.599, 18.156], [2.99, 1.608, 15.715], [3.993, 3.318, 15.89], [7.238, 3.709, 18.204], [0.923, 4.058, 14.861], [4.618, 0.317, 15.274], [9.465, 1.643, 13.903], [-0.385, 6.931, 15.383], [5.129, 10.428, 17.853]]}, "run_times": ["melt and quench of 2 cells with the learned potential PET-MAD, 64 runs (164 atoms): 3,988 to 5,623 s each on 4 vCPUs (AMD EPYC).", "r²SCAN relaxation, 127 runs (164 atoms): 100 to 1,087 s each on 16 vCPUs (AMD EPYC, Intel Xeon).", "HSE06 single point, 4 runs (164 atoms): 388 to 533 s each on 16 vCPUs (AMD EPYC)."]}